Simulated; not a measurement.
{"formula": "AgSnO(AsO4)", "space_group": "C2/c", "property": "core-level binding energy in X-ray photoemission", "of": {"line": "As 3d5/2"}, "method": {"name": "HSE06 without the valence electrons' spin–orbit coupling, with a core electron taken out of one atom in a supercell of 96 atoms, and the valence electrons relaxed (ΔSCF)", "program": "dft", "known_error": "In our tests without moments, this calculation in HSE06 put 15 measured lines of elements past Ti too low by 0.4 to 2.8 eV, so only differences between one element's crystals should be set against measurements."}, "notes": ["The hole leaves the supercell charged. The DFT code adds 0.47 eV for its periodic images, with the electrons' permittivity of 3.8 to 4.0 that it gives in r²SCAN.", "Counted from the valence band's top, an energy tells as much of that top as of the atom's charge, and a spectrum that is counted from the Fermi level would lie higher.", "The energies are the calculation's own, with no measured line to set their scale. In the supercell, the DFT code's search for a lower state of the electrons was off. Satellites, vibrations and surfaces are left out.", "The remaining notes are on the crystal's structure and ground state.", "r²SCAN puts Cu's and Ag's filled d levels too high, so such a compound's gap is typically 0.8 to 1.5 eV too narrow, and can close."], "values": {"binding_energy_from_the_valence_band_top_eV": 42.92, "counted_from": "the valence band's top"}, "structure": {"cell": {"a": 6.998, "b": 9.05, "c": 7.32, "beta": 114.95}, "sites": [["Ag", "4e", 0, 0.3321, 0.25], ["Sn", "4a", 0, 0, 0], ["As", "4e", 0, 0.6819, 0.25], ["O", "4e", 0, 0.0788, 0.25], ["O", "8f", 0.1032, 0.2114, 0.6235], ["O", "8f", 0.1838, 0.4315, 0.9159]], "relaxed_in": "r²SCAN", "starting_structure": "a calculated one from the Alexandria database"}, "ground_state": {"method": "r²SCAN", "program": "dft", "energy_above_hull_meV_per_atom": 2, "magnetic_order": "none"}, "notes_on_the_results": {"notes": ["The same calculation in plain r²SCAN gives 44.62 eV. Part of that difference is the core's own, and alike in all of the element's crystals."]}, "run_times": {"this_property": ["HSE06 single point (16 atoms, 84 k-points): 34 s on 16 vCPUs (AMD EPYC).", "r²SCAN DFPT permittivity and Born charges with their ground state (16 atoms, 180 k-points, further k-points of its own for the field's response): 78 s on 16 vCPUs (AMD EPYC).", "pydefect, image-charge correction: 2 s on 4 vCPUs (AMD EPYC).", "HSE06 ΔSCF core-level binding energy from a ground state and a spin-polarised core-hole run (96 atoms, 12 k-points): 51 min on 32 vCPUs (AMD EPYC).", "r²SCAN single point (16 atoms, 72 k-points): 24 s on 4 vCPUs (AMD EPYC).", "r²SCAN ΔSCF core-level binding energy from a ground state and a spin-polarised core-hole run (96 atoms, 12 k-points): 5.4 min on 16 vCPUs (Intel Xeon).", "Together these used 29 vCPU-hours."]}}